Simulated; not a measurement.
{"formula": "Ir2S3", "space_group": "Pbcn", "property": "core-level binding energy in X-ray photoemission", "of": {"line": "S 2p3/2"}, "method": {"name": "HSE06 without the valence electrons' spin–orbit coupling, with a core electron taken out of one atom in a supercell of 40 atoms, and the valence electrons relaxed (ΔSCF)", "program": "dft", "known_error": "In our tests without moments, this calculation in HSE06 missed 25 measured lines of B to Ti by 0.45 eV on average, mostly on the low side."}, "notes": ["The hole leaves the supercell charged. The DFT code adds 0.15 eV for its periodic images, with the electrons' permittivity of 15.3 to 17.3 that it gives in r²SCAN.", "Counted from the valence band's top, an energy tells as much of that top as of the atom's charge, and a spectrum that is counted from the Fermi level would lie higher.", "The sites of S are numbered as the structure lists them, and a value without a site is the mean over its atoms.", "The energies are the calculation's own, with no measured line to set their scale. In the supercell, the DFT code's search for a lower state of the electrons was off. Satellites, vibrations and surfaces are left out."], "values": {"binding_energy_from_the_valence_band_top_eV": 161.91, "binding_energy_from_the_valence_band_top_by_site_eV": {"S1": 161.99, "S2": 161.88}, "counted_from": "the valence band's top"}, "structure": {"cell": {"a": 8.502, "b": 6.027, "c": 6.167}, "sites": [["Ir", "8d", 0.1078, 0.2493, 0.0297], ["S", "4c", 0, 0.5452, 0.25], ["S", "8d", 0.1502, 0.1093, 0.391]], "relaxed_in": "r²SCAN", "starting_structure": "a calculated one from the Materials Project"}, "ground_state": {"method": "r²SCAN", "program": "dft", "energy_above_hull_meV_per_atom": 0, "magnetic_order": "none"}, "notes_on_the_results": {"notes": ["The same calculation in plain r²SCAN gives a mean of 164.22 eV. Part of that difference is the core's own, and alike in all of the element's crystals.", "The remaining notes are on the crystal's structure and ground state.", "At its size, the gap in r²SCAN is typically 20 to 40% too narrow, by our tests, and can be under half the real one."]}, "run_times": {"this_property": ["HSE06 single point (20 atoms, 32 k-points): 30 s on 16 vCPUs (AMD EPYC).", "r²SCAN DFPT permittivity and Born charges with their ground state (20 atoms, 96 k-points, further k-points of its own for the field's response): 71 s on 16 vCPUs (AMD EPYC).", "pydefect, image-charge correction: 1 s on 4 vCPUs (Intel Xeon).", "HSE06 ΔSCF core-level binding energy from a ground state and a spin-polarised core-hole run, 2 runs (40 atoms, 16 k-points): 12 to 17 min each on 32 vCPUs (AMD EPYC).", "r²SCAN single point (20 atoms, 32 k-points): 5 s on 4 vCPUs (AMD EPYC).", "r²SCAN ΔSCF core-level binding energy from a ground state and a spin-polarised core-hole run, 2 runs (40 atoms, 16 k-points): 54 to 69 s each on 16 vCPUs (AMD EPYC).", "Together these used 16 vCPU-hours."]}}